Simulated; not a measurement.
{"reaction": "Cu(thd)2 + HF → CuF(thd) + Hthd", "what": "Exchange of thd in bis(2,2,6,6-tetramethyl-3,5-heptanedionato)copper with HF, in the gas", "ligands": {"thd": "2,2,6,6-tetramethyl-3,5-heptanedionato"}, "about": "Each species is calculated as one uncharged molecule in vacuum, in its lowest form found, whatever its form in a real solid, liquid or vapour. Molecules are chosen to fill series, and some have never been made.", "series": ["Exchange of X in CuX2 with HF, in the gas", "Exchange of thd in Cu(thd)2 with a co-reactant, in the gas"], "method": {"program": "The DFT code, in Gaussian basis sets, with all electrons and scalar relativity (X2C).", "structures": "Shapes, conformers and spins were searched with the learned potential OrbMol-v2. The lowest few of each spin were then relaxed in PBE0-D3(BJ), which also gave the harmonic vibrations. That used x2c-TZVPPall on C and H, and the energies' basis on other atoms.", "energies": "Single points on those structures, each with a search for lower electronic states, in x2c-TZVPPall (quadruple zeta from K on) with added diffuse functions, and with no counterpoise correction. Open shells are unrestricted, and so is a singlet where that lowers it. Each species has the spin that is lowest in ωB97M-V, which is the main method. ωB97M(2) is a double hybrid. Its second-order term can fail badly for a partly filled d shell, above all in the first row.", "thermal_terms": "An ideal gas at 1 bar, of rigid rotors with PBE0-D3(BJ)'s unscaled harmonic vibrations. The entropy of modes under about 100 cm⁻¹ is damped by Grimme's formula. Only one conformer counts, so entropies and free energies of floppy molecules are rough. All the methods share these terms, and the spin–orbit shift.", "charges_and_bond_orders": "Intrinsic charges and spin populations come from the DFT code's own form of intrinsic atomic orbitals, and bond orders are Wiberg–Mayer indices in similar orbitals.", "spin_orbit_coupling": "Only degenerate radicals' first-order lowering is counted, from their PBE0 orbitals, or for a free atom from the DFT code's built-in PBE atom."}, "check_against_measurements": "This reaction counts as unchecked, as the check had too few cases like it. On 30 measured exchange enthalpies (nearly all the mean, per ligand, of replacing all of a centre's halides, methyls or hydrides with HF or water), ωB97M-V is off by a mean of 5 kJ/mol (11%), and passes the marks that were set beforehand.", "check_of_the_search": "Of 139 random reactions that were searched again, with 2.5 times the effort and other random starts, 0 of 263 species and 2 of 32 saddles came out over 4 kJ/mol lower. The largest fall in a barrier was 41 kJ/mol (13%). The reaction enthalpies moved by a mean of 0.1 kJ/mol (0.04%). That leaves out 1 whose repeat hadn't ended.", "products_less_reactants": {"enthalpy_at_298_K_kJ_per_mol": {"ωB97M-V": 74.6, "PBE0-D3(BJ)": 71.0, "r²SCAN-D4": 75.0, "ωB97M(2)": 84.3}, "agreement": "The 4 values agree on its sign. They span 13 kJ/mol, or 18% of ωB97M-V's.", "its_parts_kJ_per_mol": {"ωB97M-V electronic energy": 72.9, "spin–orbit shift": 0.0, "PBE0-D3(BJ) zero-point energy": 7.0, "heating to 298 K": -5.3}, "PBE0-D3(BJ)_entropy_at_298_K_J_per_mol_K": 71, "ωB97M-V_Gibbs_energy_at_1_bar_kJ_per_mol": {"298 K": 53, "500 K": 37, "700 K": 22}, "D3(BJ)_dispersion's_part_of_PBE0's_value_kJ_per_mol": 14.6}, "barrier": {"path": "One step, in the reactant's spin, in which one molecule of the co-reactant binds to the centre, and passes a hydrogen to the leaving ligand's donor atom. No other mechanism was searched, and one may be faster. Any complex of the two reactants isn't calculated here. Where a Lewis acid meets a base such as NH3 or H2O, the barrier from their complex can be higher by 100 kJ/mol or more.", "search": "It's the lowest found in 48 tries with the learned potential OrbMol-v2, refined in ωB97M-V. Only the potential's own saddle, which lies close by, was followed downhill to both sides.", "check_against_measurements": "This kind of step is unchecked, as the check had no such case. A check on 9 measured activation energies (of β-hydride elimination from alkyls of B, Al and Ga, and of the decay of SiH4, Si2H6 and GeH4) missed its marks, as only 5 gave a saddle in PBE0. With ωB97M-V added for such saddles, 9 of the same cases give one, and ωB97M-V is off by a mean of 10 kJ/mol (6.3%), and most on Si2H6, whose saddle lies under its products. Its changes between like molecules are 83% off, and too few are clear for a verdict.", "notes": ["PBE0-D3(BJ) gave no saddle here that could be followed down to both sides, so for this barrier the structures and vibrations of the saddle and the reactants are ωB97M-V's.", "In enthalpy the saddle lies below the separate products, so parting those takes more than this barrier."], "from_the_separate_reactants_to_the_saddle_without_tunnelling": {"enthalpy_at_298_K_kJ_per_mol": {"ωB97M-V": 6.8, "PBE0-D3(BJ)": 5.5, "r²SCAN-D4": 1.3, "ωB97M(2)": 16.4}, "agreement": "The 4 values leave its sign open, as at least one is within 4 kJ/mol of zero. They span 15 kJ/mol, or 220% of ωB97M-V's.", "its_parts_kJ_per_mol": {"ωB97M-V electronic energy": 10.2, "spin–orbit shift": 0.0, "ωB97M-V zero-point energy": 2.2, "heating to 298 K": -5.5}, "ωB97M-V_entropy_at_298_K_J_per_mol_K": -138, "ωB97M-V_Gibbs_energy_at_1_bar_kJ_per_mol": {"298 K": 48, "500 K": 77, "700 K": 106}, "D3(BJ)_dispersion's_part_of_PBE0's_value_kJ_per_mol": -16.4}, "saddle_in_ωB97M-V_with_PBE0's_charges_and_orders": {"imaginary_wavenumber_cm⁻¹": 85, "breaking": [{"bond": "F–H", "length_Å": 1.053, "order": 0.46}, {"bond": "Cu–O", "length_Å": 2.597, "order": 0.03}], "forming": [{"bond": "O–H", "length_Å": 1.311, "order": 0.33}, {"bond": "Cu–F", "length_Å": 2.021, "order": 0.16}], "moving_hydrogen's_intrinsic_charge_e": 0.42, "centre's_intrinsic_charge_e": 1.31, "atoms_Å": "Cu 0.000 0.000 0.000; C -2.396 -2.843 2.772; C -1.724 -3.487 1.552; C -0.372 -4.083 1.968; C -2.619 -4.595 1.006; C -1.438 -2.375 0.543; O -0.700 -1.449 1.004; C -1.959 -2.407 -0.753; C -1.736 -1.410 -1.708; C -2.353 -1.488 -3.104; C -3.187 -0.217 -3.315; C -3.237 -2.714 -3.314; C -1.195 -1.515 -4.111; O -1.017 -0.377 -1.526; H -1.766 -2.062 3.194; H -2.574 -3.601 3.535; H -3.357 -2.402 2.501; H -0.524 -4.835 2.743; H 0.117 -4.567 1.120; H 0.291 -3.309 2.353; H -3.600 -4.217 0.715; H -2.169 -5.093 0.146; H -2.771 -5.346 1.782; H -2.577 -3.240 -1.029; H -4.013 -0.169 -2.603; H -3.607 -0.219 -4.321; H -2.574 0.673 -3.194; H -3.641 -2.691 -4.327; H -4.079 -2.731 -2.622; H -2.676 -3.643 -3.204; H -0.560 -0.639 -3.994; H -1.594 -1.527 -5.126; H -0.581 -2.407 -3.977; C 4.994 -1.805 -0.825; C 3.887 -2.310 0.107; C 3.023 -3.342 -0.633; C 4.517 -2.975 1.328; C 2.968 -1.131 0.439; O 2.461 -0.583 -0.591; C 2.745 -0.759 1.768; C 1.786 0.148 2.241; C 1.748 0.540 3.721; C 0.437 -0.015 4.294; C 1.738 2.072 3.799; C 2.923 0.005 4.536; O 0.870 0.680 1.548; H 5.623 -1.069 -0.322; H 5.627 -2.639 -1.132; H 4.569 -1.344 -1.714; H 2.586 -2.908 -1.530; H 3.636 -4.198 -0.918; H 2.214 -3.701 0.008; H 3.762 -3.367 2.011; H 5.134 -3.812 0.999; H 5.161 -2.288 1.879; H 3.361 -1.234 2.508; H 0.338 0.278 5.340; H -0.418 0.367 3.740; H 0.421 -1.105 4.242; H 0.902 2.484 3.239; H 2.662 2.490 3.395; H 1.652 2.384 4.841; H 2.848 0.380 5.557; H 2.923 -1.084 4.587; H 3.880 0.335 4.129; F 1.152 1.293 -1.041; H 1.888 0.574 -0.816"}}, "rates": {"method": "Transition-state theory for this one path, with no tunnelling or recrossing, for a free precursor molecule in 100 Pa of the co-reactant. It's capped where the step or its reverse would outrun the collisions of hard spheres 5 Å across. Where the two bind by over about 90 kJ/mol, most of the precursor can be held as their complex, and reacts more slowly than this. It's the forward rate alone, in the high-pressure limit, so a small molecule at a reactor's pressure can be far slower, and a surface far faster. The rates aren't checked against measurements, and an error of 10 kJ/mol changes one 8-fold at 300 °C. The methods share their entropies, whose error can be tenfold too, and isn't in the spread.", "200 °C": {"log10_of_the_rate_per_s": {"ωB97M-V": 1.9, "PBE0-D3(BJ)": 2.1, "r²SCAN-D4": 2.2, "ωB97M(2)": 0.9}, "spread_across_methods_in_powers_of_ten": 1.3, "in_ωB97M-V": {"set_by": "the saddle", "ΔH_kJ_per_mol": 5, "log10_of_the_prefactor_of_exp(−ΔH/RT)_per_s": 2.6}}, "300 °C": {"log10_of_the_rate_per_s": {"ωB97M-V": 2.1, "PBE0-D3(BJ)": 2.2, "r²SCAN-D4": 2.6, "ωB97M(2)": 1.3}, "spread_across_methods_in_powers_of_ten": 1.4, "in_ωB97M-V": {"set_by": "the saddle", "ΔH_kJ_per_mol": 5, "log10_of_the_prefactor_of_exp(−ΔH/RT)_per_s": 2.6}}, "400 °C": {"log10_of_the_rate_per_s": {"ωB97M-V": 2.3, "PBE0-D3(BJ)": 2.4, "r²SCAN-D4": 2.7, "ωB97M(2)": 1.5}, "spread_across_methods_in_powers_of_ten": 1.2, "in_ωB97M-V": {"set_by": "the saddle", "ΔH_kJ_per_mol": 5, "log10_of_the_prefactor_of_exp(−ΔH/RT)_per_s": 2.7}}}, "species": [{"species": "Cu(thd)2", "name": "bis(2,2,6,6-tetramethyl-3,5-heptanedionato)copper", "formula": "C22H38CuO4", "spin": "doublet", "⟨S²⟩_in_ωB97M-V": 0.753, "starts_relaxed": {"by the learned potential": 48, "by DFT, until clearly higher": 2}, "in_PBE0-D3(BJ)": {"bonds_to_the_centre": [{"ligand": "thd", "count": 2, "binds": "by 2 of its 2 possible donor atoms", "distances_Å": {"Cu–O": [1.903, 1.903]}, "sum_of_those_bonds'_orders": 0.58, "ligand's_intrinsic_charge_e": -0.64}], "angles_degrees": {"O–Cu–O": [88, 92, 180]}, "centre's_charge_e": {"intrinsic": 1.28, "Bader": 1.25}, "centre's_intrinsic_spin_population": 0.68, "dipole_moment_D": 0.01, "highest_filled_level_eV": -6.34, "orbital_gap_eV": 4.81, "zero_point_energy_kJ_per_mol": 1485.2, "entropy_at_298_K_J_per_mol_K": 818, "strongest_harmonic_infrared_bands_[cm⁻¹,km/mol]": [[1498, 659], [1569, 1018], [1631, 1131], [3047, 309], [3121, 310]], "atoms_Å": "Cu 0.000 0.000 0.000; C -4.157 0.667 1.870; C -3.954 -0.717 1.248; C -3.570 -1.716 2.343; C -5.247 -1.168 0.583; C -2.771 -0.616 0.285; O -1.693 -0.247 0.834; C -2.912 -0.914 -1.071; C -1.865 -0.835 -1.991; C -2.077 -1.172 -3.467; C -1.705 0.071 -4.279; C -3.504 -1.586 -3.801; C -1.121 -2.316 -3.818; O -0.681 -0.491 -1.708; H -3.245 1.006 2.358; H -4.959 0.626 2.610; H -4.435 1.401 1.109; H -4.368 -1.774 3.087; H -3.421 -2.715 1.928; H -2.650 -1.408 2.838; H -5.569 -0.472 -0.193; H -5.151 -2.161 0.140; H -6.039 -1.216 1.333; H -3.879 -1.219 -1.427; H -2.374 0.904 -4.050; H -1.787 -0.146 -5.346; H -0.683 0.380 -4.061; H -3.573 -1.809 -4.868; H -4.219 -0.790 -3.583; H -3.805 -2.482 -3.256; H -0.092 -2.038 -3.594; H -1.199 -2.550 -4.882; H -1.365 -3.218 -3.253; C 3.584 1.735 -2.320; C 3.956 0.710 -1.245; C 4.141 -0.664 -1.894; C 5.256 1.131 -0.574; C 2.773 0.607 -0.283; O 1.692 0.250 -0.835; C 2.917 0.893 1.076; C 1.869 0.817 1.995; C 2.083 1.143 3.473; C 3.512 1.546 3.809; C 1.703 -0.103 4.277; C 1.134 2.290 3.832; O 0.682 0.484 1.710; H 3.447 2.727 -1.884; H 4.382 1.798 -3.063; H 2.660 1.448 -2.820; H 3.224 -0.982 -2.388; H 4.942 -0.619 -2.635; H 4.411 -1.417 -1.150; H 5.568 0.417 0.191; H 6.049 1.179 -1.323; H 5.176 2.118 -0.115; H 3.886 1.188 1.434; H 3.583 1.762 4.877; H 4.223 0.747 3.586; H 3.820 2.444 3.269; H 2.367 -0.938 4.043; H 0.680 -0.404 4.057; H 1.787 0.107 5.346; H 1.214 2.517 4.897; H 1.384 3.195 3.273; H 0.103 2.020 3.607"}}, {"species": "HF", "name": "hydrogen fluoride", "formula": "HF", "smiles": "F", "spin": "singlet"}, {"species": "CuF(thd)", "name": "fluoro(2,2,6,6-tetramethyl-3,5-heptanedionato)copper", "formula": "C11H19CuFO2", "spin": "doublet", "⟨S²⟩_in_ωB97M-V": 0.753, "starts_relaxed": {"by the learned potential": 40, "by DFT, until clearly higher": 2}, "in_PBE0-D3(BJ)": {"bonds_to_the_centre": [{"ligand": "F", "count": 1, "distances_Å": {"Cu–F": 1.753}, "bond_order": 0.41, "relaxed_force_constant_N_per_m": 352, "ligand's_intrinsic_charge_e": -0.76}, {"ligand": "thd", "count": 1, "binds": "by 2 of its 2 possible donor atoms", "distances_Å": {"Cu–O": [1.836, 1.872]}, "sum_of_those_bonds'_orders": 0.7, "ligand's_intrinsic_charge_e": -0.57}], "angles_degrees": {"F–Cu–O": [114, 150], "O–Cu–O": [97]}, "centre's_charge_e": {"intrinsic": 1.32, "Bader": 1.26}, "centre's_intrinsic_spin_population": 0.71, "dipole_moment_D": 6.37, "highest_filled_level_eV": -7.29, "orbital_gap_eV": 4.25, "zero_point_energy_kJ_per_mol": 748.3, "entropy_at_298_K_J_per_mol_K": 564, "strongest_harmonic_infrared_bands_[cm⁻¹,km/mol]": [[1454, 311], [1565, 570], [1623, 297], [3050, 121], [3126, 182]], "atoms_Å": "Cu 0.000 0.000 0.000; F -0.180 0.045 1.743; C 0.582 4.183 -1.766; C 1.556 3.116 -2.274; C 1.813 3.331 -3.759; C 2.878 3.222 -1.508; C 0.950 1.753 -1.952; O 0.730 1.567 -0.717; C 0.679 0.820 -2.960; C 0.133 -0.441 -2.739; C -0.132 -1.410 -3.885; C 0.685 -2.677 -3.614; C 0.244 -0.850 -5.250; C -1.626 -1.750 -3.870; O -0.187 -0.895 -1.592; H -0.373 4.128 -2.294; H 0.394 4.061 -0.700; H 1.005 5.175 -1.936; H 0.892 3.282 -4.344; H 2.521 2.604 -4.161; H 2.243 4.324 -3.905; H 2.719 3.088 -0.439; H 3.592 2.468 -1.849; H 3.319 4.206 -1.676; H 0.911 1.096 -3.972; H 1.756 -2.463 -3.616; H 0.486 -3.414 -4.394; H 0.422 -3.112 -2.650; H -0.327 0.048 -5.493; H 1.308 -0.615 -5.315; H 0.024 -1.597 -6.014; H -1.843 -2.479 -4.652; H -2.233 -0.862 -4.057; H -1.920 -2.172 -2.910"}}, {"species": "Hthd", "name": "2,2,6,6-tetramethyl-3,5-heptanedione (enol)", "formula": "C11H20O2", "smiles": "CC(C)(C)C(=O)/C=C(\\O)C(C)(C)C", "spin": "singlet"}], "run_times": ["search over shapes, conformers and spins, with the learned potential OrbMol-v2, 4 runs (2 to 65 atoms): 10 to 901 s each on 4 vCPUs (AMD EPYC).", "PBE0-D3(BJ) relaxations and vibrations, in the DFT code (65 atoms): 128 s on one H200.", "single points in four functionals, with PBE0's charges and bond orders, in the DFT code, 3 runs (65 to 67 atoms): 54 to 70 s each on one H200.", "PBE0-D3(BJ) relaxations and vibrations, in the DFT code (2 atoms): 4 s on 4 vCPUs (AMD EPYC).", "single points in four functionals, with PBE0's charges and bond orders, in the DFT code, 2 runs (2 atoms): 6 to 9 s each on 4 vCPUs (AMD EPYC).", "PBE0-D3(BJ) relaxations and vibrations, in the DFT code, 2 runs (33 to 34 atoms): 122 to 956 s each on 16 vCPUs (AMD EPYC).", "single points in four functionals, with PBE0's charges and bond orders, in the DFT code, 2 runs (33 to 34 atoms): 116 to 416 s each on 16 vCPUs (AMD EPYC).", "search for the saddle point, with the learned potential OrbMol-v2 (67 atoms): 3,640 s on 4 vCPUs (AMD EPYC).", "PBE0-D3(BJ) saddle search and vibrations, in the DFT code (67 atoms): 239 s on one H200.", "ωB97M-V saddle search, relaxations and vibrations, in the DFT code (67 atoms): 312 s on one H200."]}